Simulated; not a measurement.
{"formula": "CsRb2CrF6", "space_group": "P-1", "property": "magnetic ground state among collinear orders", "method": {"name": "r²SCAN+U (U = 1 eV on Cr)", "program": "dft", "known_error": "On oxides and halides with a U in our tests, it told rightly whether a magnet has a net moment or is an antiferromagnet in 158 of 184, missed measured ordered moments by 0.3 μB on average, and gave an order to 10 of 11 that really have none. Its competing phases and elements may have used any of our builds. Put on one zero, their energies agreed within 0.13 meV per atom in nine of ten, but about one magnetic run in fifty ended in another state."}, "notes": ["The moments are spins alone, and a site's is that within a sphere whose radius is about 0.4 of its atom's shortest bond.", "In our tests on five chlorides and bromides, the gap in r²SCAN with a U was up to 1.5 eV too narrow. We have tested no fluoride, whose gap may be several eV too narrow."], "caution": "Some of these results are doubtful; see the notes after them.", "values": {"magnetic_order": "ferromagnetic", "kind_of_order_is_decided_in_this_method": false, "net_moment_μB_per_formula_unit": 3.0, "magnetisation_T": 0.18, "site_moments_μB": {"Cr": 2.42}}, "structure": {"cell": {"a": 6.204, "b": 6.449, "c": 6.498, "alpha": 63.48, "beta": 62.9, "gamma": 62.19}, "sites": [["Cs", "1a", 0, 0, 0], ["Rb", "2i", 0.2467, 0.2593, 0.2716], ["Cr", "1h", 0.5, 0.5, 0.5], ["F", "2i", 0.2257, 0.366, 0.6572], ["F", "2i", 0.2696, 0.7893, 0.6016], ["F", "2i", 0.4121, 0.6505, 0.2052]], "relaxed_in": "r²SCAN+U (U = 1 eV on Cr)", "starting_structure": "a calculated one from the Alexandria database"}, "ground_state": {"method": "r²SCAN+U", "program": "dft", "energy_above_hull_meV_per_atom": 36}, "notes_on_the_results": {"notes": ["The lowest orders that were compared lie within 1 meV per magnetic atom of each other, so in this method the crystal would order only below about 10 K, if at all, unless other pairs of spins couple more strongly.", "The magnetic order is undecided, since the lowest states are too close to rank with confidence. One of them has opposed spins and no net moment, and the values are for another.", "This is the lowest state found from nine collinear starts. With the full k-points, and relaxed only where that promised a gain, the best other state, in which the share of Cr–Cr pairs that are opposed is all at 6.20 Å, all at 6.45 Å and all at 6.50 Å, lies within 0.1 meV per Cr of it. The gap depends on the order: in r²SCAN+U and on the same k-points, another state, with opposed spins and no net moment, has a gap that is 0.09 eV wider."]}}